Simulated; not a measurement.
{"material": "amorphous Hf₀.₈Ti₀.₂O₁.₄₅N₀.₃₆ on 3C-SiC", "family": "amorphous insulators on silicon, germanium and other cubic channels", "design": {"channel": "3C-SiC", "host": "Hf", "guest": "Ti", "share": 0.2, "nitrogen": 0.2}, "what": "one periodic stack of amorphous Hf₀.₈Ti₀.₂O₁.₄₅N₀.₃₆ and 3C-SiC(001), with two interfaces", "formula": "Hf24Ti6C60N14O59Si70", "method": "A stack is periodic, with two abrupt interfaces on 3C-SiC(001), and has no native oxide, interlayer, hydrogen or fixed charge. Both of the channel's faces end in Si. The insulator has just enough extra anions to take the electrons of the faces' cut bonds. The insulator was melted and quenched between the faces by the learned potential PET-MAD, with every mass set to 25 u, under restraints that keep the channel whole, its back bonds free of anions, the anions apart and the film unpolarised. Then r²SCAN relaxed it for up to about eight steps at one k-point, with the channel's inner planes held, and lined up the two sides by the potentials at their atoms. The insulator's edges are medians over 6 cells of the glass alone, which PET-MAD quenched and r²SCAN relaxed. They are from PBE0 with 1/ε∞ of exact exchange, in one snapshot of PET-MAD's zero-point and 300 K vibrations. The channel's edges are HSE06's at r²SCAN's lattice, with the valence edge raised as spin–orbit coupling raises r²SCAN's. The code is our DFT code, but for the channel's lattice and spin–orbit shift and the glass's ε∞, which are VASP's.", "check_against_measurements": {"summary": "This method failed its check, against internal photoemission from one group on 12 channels and photoemission from seven groups on silicon. Between channels, a change in the insulator's conduction edge over the channel's valence edge was 0.68 eV off (root mean square), where 0.5 was allowed and predicting no change gives 0.70. A change of insulator was 0.69 eV off for electrons, against 0.64, and 0.87 for holes, against 0.92. Without silica, both were about twice as far off as predicting no change. Against internal photoemission, the conduction edges of insulators other than silica lay 0.5 eV too low on silicon, on average, and 0.5 eV too high on germanium. Barriers for holes were 0.7 eV too high on average, and Al₂O₃'s and HfO₂'s on silicon 0.9 to 2.3 eV too high. Nine of the alloy channels weren't compared, SiGe among them. The channel's gap, which the barrier for electrons subtracts, is unchecked, as are the density, the permittivity and the bonds.", "properties": {}}, "caveats": ["The potential feels no long-range field, and it sets where the ions near the interface end up, and so the interface's dipole. Melting eight pairs again in r²SCAN moved their mean barriers by up to 0.7 eV, and the standard errors leave that out.", "A stack has a gap if r²SCAN gives it over 0.3 eV at its one k-point. The others are averaged in, and the mean is unsound if they are the majority.", "By our own rule, a cell is partly crystallised if its cations' strongest Bragg peak is over half a perfect crystal's. Glassy ones have 0.15 to 0.4 of it, and some lie between.", "The hybrid's gaps of these glasses can miss those of real films by about 2 eV either way. Silica's is 9.9 eV against a measured 8.9 (Afanas'ev and Stesmans, 2000)."], "this_stack": {"electron_barrier_ev": 1.946, "hole_barrier_ev": 0.307, "r2scan_gap_at_one_k_point_ev": 2.302}, "mean_of_all_stacks": {"electron_barrier_ev": 1.629, "hole_barrier_ev": 0.621, "percent_with_a_gap": 100.0}, "partly_crystallised": false, "strongest_bragg_peak_of_the_cations": 0.272, "mean_atom_of_the_channel_faces": {"bonds_to_insulator_anions": 2.0, "bonds_to_insulator_cations": 0.0, "bonds_along_the_face": 0.0, "share_with_under_four_bonds": 0.0}, "largest_force_left_ev_angstrom": 0.101, "quench_ps": 13.8, "structure_from_learned_potential": {"lattice_angstrom": [[8.708, 4.354, 0.0], [-4.354, 8.708, 0.0], [0.0, 0.0, 28.698]], "sites_fractional": [["Si", 0.0246, 0.0181, 0.4569], ["Si", 0.3084, 0.1053, 0.451], ["Si", 0.2152, 0.4326, 0.4661], ["Si", 0.5151, 0.5028, 0.4506], ["Si", 0.3857, 0.7985, 0.4501], ["Si", 0.6751, 0.8799, 0.4553], ["Si", 0.5973, 0.1943, 0.451], ["Si", 0.8844, 0.2934, 0.4554], ["Si", 0.8081, 0.6046, 0.4537], ["Si", 0.1086, 0.7082, 0.4561], ["C", 0.2504, 0.2635, 0.421], ["C", 0.3492, 0.953, 0.4138], ["C", 0.4526, 0.6492, 0.4151], ["C", 0.5545, 0.3486, 0.4154], ["C", 0.6526, 0.0414, 0.418], ["C", 0.7478, 0.7464, 0.4158], ["C", 0.853, 0.45, 0.4186], ["C", 0.9527, 0.1538, 0.4171], ["C", 0.0483, 0.8564, 0.4198], ["C", 0.1525, 0.5551, 0.4194], ["Si", 0.1025, 0.2059, 0.3804], ["Si", 0.1976, 0.9015, 0.3785], ["Si", 0.2999, 0.5988, 0.3788], ["Si", 0.3982, 0.3035, 0.3795], ["Si", 0.5008, 0.9986, 0.3779], ["Si", 0.6003, 0.6992, 0.3773], ["Si", 0.7038, 0.4002, 0.3782], ["Si", 0.8032, 0.0973, 0.3797], ["Si", 0.9005, 0.8027, 0.3799], ["Si", 0.004, 0.4998, 0.3802], ["C", 0.15, 0.05, 0.3414], ["C", 0.45, 0.15, 0.3414], ["C", 0.35, 0.45, 0.3414], ["C", 0.65, 0.55, 0.3414], ["C", 0.55, 0.85, 0.3414], ["C", 0.85, 0.95, 0.3414], ["C", 0.75, 0.25, 0.3414], ["C", 0.05, 0.35, 0.3414], ["C", 0.95, 0.65, 0.3414], ["C", 0.25, 0.75, 0.3414], ["Si", 0.0, 0.0, 0.3034], ["Si", 0.3, 0.1, 0.3034], ["Si", 0.2, 0.4, 0.3034], ["Si", 0.5, 0.5, 0.3034], ["Si", 0.4, 0.8, 0.3034], ["Si", 0.7, 0.9, 0.3034], ["Si", 0.6, 0.2, 0.3034], ["Si", 0.9, 0.3, 0.3034], ["Si", 0.8, 0.6, 0.3034], ["Si", 0.1, 0.7, 0.3034], ["C", 0.25, 0.25, 0.2655], ["C", 0.35, 0.95, 0.2655], ["C", 0.45, 0.65, 0.2655], ["C", 0.55, 0.35, 0.2655], ["C", 0.65, 0.05, 0.2655], ["C", 0.75, 0.75, 0.2655], ["C", 0.85, 0.45, 0.2655], ["C", 0.95, 0.15, 0.2655], ["C", 0.05, 0.85, 0.2655], ["C", 0.15, 0.55, 0.2655], ["Si", 0.1, 0.2, 0.2276], ["Si", 0.2, 0.9, 0.2276], ["Si", 0.3, 0.6, 0.2276], ["Si", 0.4, 0.3, 0.2276], ["Si", 0.5, 1.0, 0.2276], ["Si", 0.6, 0.7, 0.2276], ["Si", 0.7, 0.4, 0.2276], ["Si", 0.8, 0.1, 0.2276], ["Si", 0.9, 0.8, 0.2276], ["Si", 1.0, 0.5, 0.2276], ["C", 0.15, 0.05, 0.1897], ["C", 0.45, 0.15, 0.1897], ["C", 0.35, 0.45, 0.1897], ["C", 0.65, 0.55, 0.1897], ["C", 0.55, 0.85, 0.1897], ["C", 0.85, 0.95, 0.1897], ["C", 0.75, 0.25, 0.1897], ["C", 0.05, 0.35, 0.1897], ["C", 0.95, 0.65, 0.1897], ["C", 0.25, 0.75, 0.1897], ["Si", 0.0, 0.0, 0.1517], ["Si", 0.3, 0.1, 0.1517], ["Si", 0.2, 0.4, 0.1517], ["Si", 0.5, 0.5, 0.1517], ["Si", 0.4, 0.8, 0.1517], ["Si", 0.7, 0.9, 0.1517], ["Si", 0.6, 0.2, 0.1517], ["Si", 0.9, 0.3, 0.1517], ["Si", 0.8, 0.6, 0.1517], ["Si", 0.1, 0.7, 0.1517], ["C", 0.25, 0.25, 0.1138], ["C", 0.35, 0.95, 0.1138], ["C", 0.45, 0.65, 0.1138], ["C", 0.55, 0.35, 0.1138], ["C", 0.65, 0.05, 0.1138], ["C", 0.75, 0.75, 0.1138], ["C", 0.85, 0.45, 0.1138], ["C", 0.95, 0.15, 0.1138], ["C", 0.05, 0.85, 0.1138], ["C", 0.15, 0.55, 0.1138], ["Si", 0.0983, 0.1951, 0.0755], ["Si", 0.1949, 0.8981, 0.073], ["Si", 0.2989, 0.6022, 0.0759], ["Si", 0.4011, 0.3007, 0.0763], ["Si", 0.5015, 0.0025, 0.0748], ["Si", 0.5986, 0.7017, 0.0773], ["Si", 0.6976, 0.4018, 0.0776], ["Si", 0.7957, 0.1, 0.0746], ["Si", 0.9025, 0.7997, 0.0746], ["Si", 0.0024, 0.4981, 0.0775], ["C", 0.1388, 0.0466, 0.0321], ["C", 0.4516, 0.1547, 0.0359], ["C", 0.3501, 0.4515, 0.0397], ["C", 0.6487, 0.5517, 0.0406], ["C", 0.5482, 0.848, 0.0386], ["C", 0.8435, 0.9493, 0.0327], ["C", 0.7449, 0.2556, 0.038], ["C", 0.0512, 0.3472, 0.0397], ["C", 0.9561, 0.6447, 0.0381], ["C", 0.2467, 0.7483, 0.0346], ["Si", 0.9743, 0.0195, 0.9901], ["Si", 0.2988, 0.0982, 0.9991], ["Si", 0.2066, 0.3855, 0.0031], ["Si", 0.4933, 0.5183, 0.0026], ["Si", 0.397, 0.8093, 0.9978], ["Si", 0.6976, 0.8673, 0.9991], ["Si", 0.5924, 0.2342, 0.9973], ["Si", 0.8966, 0.3136, 0.0049], ["Si", 0.8039, 0.5863, 0.0057], ["Si", 0.1086, 0.6663, 0.9967], ["N", 0.63, 0.0652, 0.7823], ["O", 0.3003, 0.2286, 0.5501], ["Hf", 0.1109, 0.9758, 0.6085], ["Hf", 0.343, 0.7758, 0.5613], ["O", 0.4259, 0.2134, 0.7202], ["Hf", 0.1314, 0.0179, 0.7213], ["O", 0.754, 0.7776, 0.8726], ["O", 0.1047, 0.8409, 0.8522], ["N", 0.2194, 0.061, 0.7844], ["N", 0.12, 0.2588, 0.7025], ["O", 0.9644, 0.3077, 0.5038], ["O", 0.465, 0.5988, 0.5582], ["O", 0.5303, 0.3361, 0.5467], ["O", 0.9558, 0.6494, 0.4828], ["Ti", 0.7285, 0.021, 0.7326], ["O", 0.0444, 0.5859, 0.7499], ["O", 0.7639, 0.8417, 0.5007], ["N", 0.1642, 0.4809, 0.5231], ["O", 0.2517, 0.2466, 0.973], ["O", 0.7589, 0.7164, 0.9726], ["Ti", 0.4084, 0.566, 0.652], ["Hf", 0.9591, 0.7807, 0.8924], ["O", 0.0175, 0.3344, 0.7973], ["Hf", 0.6452, 0.5002, 0.5632], ["Hf", 0.8259, 0.1505, 0.8996], ["O", 0.5374, 0.6498, 0.7039], ["N", 0.2994, 0.3476, 0.7881], ["O", 0.2642, 0.0346, 0.6632], ["Hf", 0.6941, 0.3058, 0.6472], ["O", 0.5532, 0.3524, 0.8164], ["Hf", 0.5844, 0.7179, 0.9128], ["O", 0.4411, 0.8713, 0.7819], ["O", 0.6605, 0.5486, 0.4828], ["O", 0.563, 0.5369, 0.8801], ["O", 0.5916, 0.9597, 0.6907], ["Hf", 0.0231, 0.6006, 0.5617], ["Hf", 0.4959, 0.0315, 0.9094], ["O", 0.8493, 0.4505, 0.9748], ["O", 0.9345, 0.5947, 0.8521], ["O", 0.9337, 0.0276, 0.5025], ["Ti", 0.338, 0.4035, 0.5553], ["O", 0.1593, 0.5187, 0.9735], ["Hf", 0.7275, 0.6488, 0.7328], ["Hf", 0.09, 0.5284, 0.8133], ["O", 0.5303, 0.8773, 0.5753], ["N", 0.4548, 0.6613, 0.969], ["Hf", 0.4544, 0.1797, 0.7938], ["O", 0.8072, 0.6474, 0.5675], ["Hf", 0.9125, 0.2922, 0.7347], ["O", 0.9316, 0.0771, 0.7366], ["O", 0.0662, 0.5386, 0.6263], ["O", 0.5225, 0.8465, 0.4785], ["Hf", 0.7343, 0.8709, 0.5667], ["Hf", 0.6337, 0.8718, 0.8183], ["Hf", 0.1582, 0.2119, 0.8347], ["O", 0.5993, 0.4833, 0.6336], ["Ti", 0.4531, 0.0752, 0.6748], ["N", 0.2929, 0.6315, 0.8131], ["Hf", 0.7206, 0.4771, 0.833], ["N", 0.3576, 0.9623, 0.9662], ["O", 0.6306, 0.9053, 0.9497], ["N", 0.3626, 0.1139, 0.8592], ["O", 0.1141, 0.7786, 0.5719], ["O", 0.2956, 0.9773, 0.5716], ["O", 0.6845, 0.0741, 0.5486], ["N", 0.2917, 0.5353, 0.7035], ["O", 0.4574, 0.1393, 0.4802], ["O", 0.1755, 0.0558, 0.4797], ["Hf", 0.0754, 0.675, 0.6882], ["O", 0.783, 0.4604, 0.7632], ["O", 0.5396, 0.3806, 0.9741], ["O", 0.203, 0.4045, 0.8679], ["O", 0.7651, 0.8396, 0.7598], ["O", 0.382, 0.454, 0.4805], ["O", 0.7338, 0.2453, 0.479], ["O", 0.043, 0.1857, 0.6007], ["O", 0.0628, 0.738, 0.9493], ["O", 0.9325, 0.1832, 0.9701], ["O", 0.7794, 0.3335, 0.5819], ["O", 0.6807, 0.0385, 0.8693], ["Hf", 0.3847, 0.4691, 0.8436], ["Ti", 0.2813, 0.348, 0.725], ["N", 0.5329, 0.1682, 0.6274], ["O", 0.9315, 0.9594, 0.938], ["O", 0.6367, 0.16, 0.9489], ["Hf", 0.3739, 0.695, 0.7507], ["Hf", 0.4731, 0.1119, 0.5627], ["Hf", 0.8771, 0.1655, 0.5513], ["O", 0.8713, 0.6745, 0.6856], ["O", 0.3243, 0.7163, 0.6292], ["O", 0.7904, 0.3316, 0.8738], ["N", 0.2554, 0.7554, 0.487], ["Hf", 0.2906, 0.9052, 0.8314], ["O", 0.7216, 0.2129, 0.7093], ["O", 0.2117, 0.8086, 0.7299], ["O", 0.617, 0.6531, 0.7976], ["Ti", 0.0617, 0.3374, 0.6438], ["O", 0.051, 0.8815, 0.6667], ["O", 0.8974, 0.9749, 0.5915], ["N", 0.8949, 0.3637, 0.667], ["N", 0.4696, 0.8462, 0.8738], ["O", 0.0009, 0.1296, 0.8666], ["O", 0.32, 0.4216, 0.619]]}, "structure_after_r2scan": {"lattice_angstrom": [[8.708, 4.354, 0.0], [-4.354, 8.708, 0.0], [0.0, 0.0, 28.698]], "sites_fractional": [["Si", 0.0249, 0.0174, 0.4573], ["Si", 0.3086, 0.1048, 0.4509], ["Si", 0.2162, 0.4314, 0.4659], ["Si", 0.5154, 0.5022, 0.4508], ["Si", 0.386, 0.7983, 0.4506], ["Si", 0.676, 0.8798, 0.4553], ["Si", 0.5975, 0.1939, 0.4511], ["Si", 0.8845, 0.2936, 0.4562], ["Si", 0.8076, 0.6042, 0.454], ["Si", 0.1089, 0.7077, 0.4565], ["C", 0.2511, 0.2632, 0.421], ["C", 0.3496, 0.9524, 0.4139], ["C", 0.453, 0.6489, 0.4153], ["C", 0.5547, 0.3484, 0.4155], ["C", 0.6525, 0.0412, 0.418], ["C", 0.748, 0.7459, 0.4158], ["C", 0.853, 0.4498, 0.4189], ["C", 0.9528, 0.1537, 0.4177], ["C", 0.0483, 0.856, 0.42], ["C", 0.1526, 0.5546, 0.4194], ["Si", 0.1023, 0.2054, 0.3806], ["Si", 0.1978, 0.9017, 0.3788], ["Si", 0.3002, 0.5986, 0.3791], ["Si", 0.3987, 0.3037, 0.3796], ["Si", 0.5009, 0.9981, 0.3781], ["Si", 0.6004, 0.6992, 0.3775], ["Si", 0.704, 0.3999, 0.3785], ["Si", 0.8034, 0.0976, 0.38], ["Si", 0.9007, 0.8024, 0.3801], ["Si", 0.0039, 0.4998, 0.3805], ["C", 0.15, 0.05, 0.3414], ["C", 0.45, 0.15, 0.3414], ["C", 0.35, 0.45, 0.3414], ["C", 0.65, 0.55, 0.3414], ["C", 0.55, 0.85, 0.3414], ["C", 0.85, 0.95, 0.3414], ["C", 0.75, 0.25, 0.3414], ["C", 0.05, 0.35, 0.3414], ["C", 0.95, 0.65, 0.3414], ["C", 0.25, 0.75, 0.3414], ["Si", 0.0, 0.0, 0.3034], ["Si", 0.3, 0.1, 0.3034], ["Si", 0.2, 0.4, 0.3034], ["Si", 0.5, 0.5, 0.3034], ["Si", 0.4, 0.8, 0.3034], ["Si", 0.7, 0.9, 0.3034], ["Si", 0.6, 0.2, 0.3034], ["Si", 0.9, 0.3, 0.3034], ["Si", 0.8, 0.6, 0.3034], ["Si", 0.1, 0.7, 0.3034], ["C", 0.25, 0.25, 0.2655], ["C", 0.35, 0.95, 0.2655], ["C", 0.45, 0.65, 0.2655], ["C", 0.55, 0.35, 0.2655], ["C", 0.65, 0.05, 0.2655], ["C", 0.75, 0.75, 0.2655], ["C", 0.85, 0.45, 0.2655], ["C", 0.95, 0.15, 0.2655], ["C", 0.05, 0.85, 0.2655], ["C", 0.15, 0.55, 0.2655], ["Si", 0.1, 0.2, 0.2276], ["Si", 0.2, 0.9, 0.2276], ["Si", 0.3, 0.6, 0.2276], ["Si", 0.4, 0.3, 0.2276], ["Si", 0.5, 1.0, 0.2276], ["Si", 0.6, 0.7, 0.2276], ["Si", 0.7, 0.4, 0.2276], ["Si", 0.8, 0.1, 0.2276], ["Si", 0.9, 0.8, 0.2276], ["Si", 1.0, 0.5, 0.2276], ["C", 0.15, 0.05, 0.1897], ["C", 0.45, 0.15, 0.1897], ["C", 0.35, 0.45, 0.1897], ["C", 0.65, 0.55, 0.1897], ["C", 0.55, 0.85, 0.1897], ["C", 0.85, 0.95, 0.1897], ["C", 0.75, 0.25, 0.1897], ["C", 0.05, 0.35, 0.1897], ["C", 0.95, 0.65, 0.1897], ["C", 0.25, 0.75, 0.1897], ["Si", 0.0, 0.0, 0.1517], ["Si", 0.3, 0.1, 0.1517], ["Si", 0.2, 0.4, 0.1517], ["Si", 0.5, 0.5, 0.1517], ["Si", 0.4, 0.8, 0.1517], ["Si", 0.7, 0.9, 0.1517], ["Si", 0.6, 0.2, 0.1517], ["Si", 0.9, 0.3, 0.1517], ["Si", 0.8, 0.6, 0.1517], ["Si", 0.1, 0.7, 0.1517], ["C", 0.25, 0.25, 0.1138], ["C", 0.35, 0.95, 0.1138], ["C", 0.45, 0.65, 0.1138], ["C", 0.55, 0.35, 0.1138], ["C", 0.65, 0.05, 0.1138], ["C", 0.75, 0.75, 0.1138], ["C", 0.85, 0.45, 0.1138], ["C", 0.95, 0.15, 0.1138], ["C", 0.05, 0.85, 0.1138], ["C", 0.15, 0.55, 0.1138], ["Si", 0.0983, 0.1947, 0.0754], ["Si", 0.1953, 0.8979, 0.073], ["Si", 0.2989, 0.6016, 0.0758], ["Si", 0.4015, 0.3002, 0.0762], ["Si", 0.5019, 0.0016, 0.0748], ["Si", 0.5988, 0.7014, 0.0772], ["Si", 0.6976, 0.4011, 0.0776], ["Si", 0.7961, 0.0996, 0.0747], ["Si", 0.9024, 0.7995, 0.0746], ["Si", 0.0026, 0.498, 0.0775], ["C", 0.1387, 0.046, 0.0328], ["C", 0.4517, 0.1536, 0.0366], ["C", 0.3499, 0.4506, 0.0402], ["C", 0.649, 0.5509, 0.041], ["C", 0.5489, 0.8478, 0.0391], ["C", 0.8434, 0.9488, 0.0334], ["C", 0.7455, 0.2545, 0.0386], ["C", 0.051, 0.3469, 0.0402], ["C", 0.9562, 0.6449, 0.0387], ["C", 0.2468, 0.7477, 0.0353], ["Si", 0.9745, 0.0178, 0.991], ["Si", 0.2989, 0.0971, 0.9997], ["Si", 0.206, 0.3858, 0.0037], ["Si", 0.4938, 0.5163, 0.003], ["Si", 0.3978, 0.8079, 0.9983], ["Si", 0.6977, 0.8675, 0.9992], ["Si", 0.5932, 0.2314, 0.9982], ["Si", 0.8968, 0.3124, 0.0053], ["Si", 0.8044, 0.5859, 0.0065], ["Si", 0.1088, 0.6671, 0.9975], ["N", 0.6268, 0.0581, 0.783], ["O", 0.2998, 0.2229, 0.5501], ["Hf", 0.1089, 0.9683, 0.6092], ["Hf", 0.3444, 0.7715, 0.5622], ["O", 0.4247, 0.211, 0.7199], ["Hf", 0.1271, 0.0104, 0.7231], ["O", 0.7565, 0.7785, 0.8747], ["O", 0.1069, 0.8374, 0.8531], ["N", 0.2249, 0.0532, 0.7843], ["N", 0.1158, 0.2542, 0.7041], ["O", 0.9614, 0.3096, 0.5052], ["O", 0.4665, 0.5959, 0.5595], ["O", 0.53, 0.3319, 0.5471], ["O", 0.9559, 0.6476, 0.4833], ["Ti", 0.7225, 0.014, 0.7324], ["O", 0.0424, 0.577, 0.7509], ["O", 0.7658, 0.8433, 0.5005], ["N", 0.1661, 0.4778, 0.523], ["O", 0.2516, 0.2463, 0.9743], ["O", 0.7603, 0.716, 0.9735], ["Ti", 0.4066, 0.5606, 0.6515], ["Hf", 0.9617, 0.7755, 0.8929], ["O", 0.0163, 0.3258, 0.7985], ["Hf", 0.6454, 0.4952, 0.5637], ["Hf", 0.8261, 0.1422, 0.9007], ["O", 0.532, 0.636, 0.708], ["N", 0.2982, 0.3438, 0.7883], ["O", 0.2577, 0.0305, 0.6651], ["Hf", 0.6901, 0.2998, 0.6475], ["O", 0.5511, 0.3437, 0.8181], ["Hf", 0.5869, 0.7129, 0.9133], ["O", 0.4438, 0.8524, 0.7826], ["O", 0.6603, 0.5477, 0.4831], ["O", 0.561, 0.5301, 0.8818], ["O", 0.5842, 0.953, 0.691], ["Hf", 0.0215, 0.5955, 0.5613], ["Hf", 0.496, 0.0287, 0.9093], ["O", 0.85, 0.4501, 0.9761], ["O", 0.9391, 0.5899, 0.855], ["O", 0.9374, 0.0264, 0.5038], ["Ti", 0.3383, 0.3972, 0.555], ["O", 0.1588, 0.5193, 0.9746], ["Hf", 0.7226, 0.6384, 0.7354], ["Hf", 0.0876, 0.5198, 0.8144], ["O", 0.5304, 0.8738, 0.5753], ["N", 0.4565, 0.6596, 0.9702], ["Hf", 0.4512, 0.1727, 0.7934], ["O", 0.8066, 0.6444, 0.5673], ["Hf", 0.9088, 0.2842, 0.7359], ["O", 0.929, 0.0699, 0.7385], ["O", 0.0608, 0.5328, 0.6261], ["O", 0.5234, 0.8467, 0.4787], ["Hf", 0.7344, 0.8653, 0.5665], ["Hf", 0.6359, 0.8651, 0.819], ["Hf", 0.1558, 0.2027, 0.835], ["O", 0.5969, 0.4781, 0.6344], ["Ti", 0.4472, 0.0703, 0.6751], ["N", 0.2908, 0.6256, 0.8152], ["Hf", 0.7169, 0.4641, 0.8344], ["N", 0.358, 0.961, 0.9675], ["O", 0.6288, 0.9022, 0.95], ["N", 0.3621, 0.1072, 0.8589], ["O", 0.1153, 0.771, 0.5725], ["O", 0.2956, 0.9725, 0.5736], ["O", 0.6856, 0.0702, 0.5498], ["N", 0.2834, 0.529, 0.7022], ["O", 0.4575, 0.139, 0.4802], ["O", 0.1764, 0.0552, 0.4797], ["Hf", 0.0664, 0.6664, 0.6882], ["O", 0.7806, 0.4482, 0.7648], ["O", 0.5404, 0.3777, 0.9753], ["O", 0.2017, 0.3949, 0.8686], ["O", 0.7602, 0.8345, 0.7593], ["O", 0.3832, 0.4533, 0.4811], ["O", 0.7335, 0.2439, 0.4795], ["O", 0.0406, 0.1793, 0.6021], ["O", 0.0662, 0.7413, 0.9504], ["O", 0.9339, 0.1816, 0.9711], ["O", 0.7779, 0.3294, 0.583], ["O", 0.6787, 0.0362, 0.8696], ["Hf", 0.3824, 0.4619, 0.845], ["Ti", 0.2788, 0.3435, 0.7251], ["N", 0.5266, 0.164, 0.6277], ["O", 0.931, 0.957, 0.9395], ["O", 0.6374, 0.1546, 0.9505], ["Hf", 0.3607, 0.6852, 0.7505], ["Hf", 0.4731, 0.106, 0.5628], ["Hf", 0.8768, 0.162, 0.5519], ["O", 0.8649, 0.6649, 0.6874], ["O", 0.3265, 0.715, 0.6303], ["O", 0.7929, 0.326, 0.8772], ["N", 0.2557, 0.7544, 0.4871], ["Hf", 0.2939, 0.8933, 0.8316], ["O", 0.7184, 0.2047, 0.7092], ["O", 0.2011, 0.8022, 0.7325], ["O", 0.6348, 0.6457, 0.8022], ["Ti", 0.0558, 0.3308, 0.6451], ["O", 0.0482, 0.872, 0.6666], ["O", 0.8964, 0.9678, 0.592], ["N", 0.8899, 0.3576, 0.6685], ["N", 0.4709, 0.8413, 0.875], ["O", 0.9986, 0.119, 0.8663], ["O", 0.32, 0.4186, 0.6184]]}, "definitions": "The barrier for holes is the channel's valence edge less the insulator's, and that for electrons is the insulator's conduction edge less the channel's. By our own rule, the glass's valence edge passes over one filled level for every 20 anions, which in oxides usually puts it 0.2 to 0.7 eV under the highest, and with nitrogen can put it further. Its conduction edge passes over up to as many empty levels that are spread over fewer than ten atoms.", "run_times": ["r²SCAN and HSE06 on the channel's crystal in our DFT code (8 atoms): 9 s on 16 vCPUs (AMD EPYC).", "melt, quench and vibrations of the glass with PET-MAD, 6 runs (99 atoms): 696 to 803 s each on 4 vCPUs (Intel Xeon).", "r²SCAN relaxation of the glass in our DFT code, 6 runs (99 atoms): 232 to 465 s each on 16 vCPUs (AMD EPYC, Intel Xeon).", "levels of the glass in our DFT code, once with HSE06 and twice with dielectric-dependent PBE0, 6 runs (99 atoms): 440 to 989 s each on 16 vCPUs (AMD EPYC, Intel Xeon).", "melt and quench of the insulator on the channel with PET-MAD, 10 runs (233 atoms): 725 to 1,507 s each on 16 vCPUs (AMD EPYC, Intel Xeon).", "r²SCAN relaxation of the stack in our DFT code, 10 runs (233 atoms): 104 to 353 s each on 16 vCPUs (AMD EPYC, Intel Xeon)."]}